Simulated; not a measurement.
{"formula": "Eu2AuGe3", "space_group": "Fmmm", "property": "optical response and colour of a metal", "method": {"name": "r²SCAN", "program": "dft", "known_error": "In our tests on 21 metals, its reflectance near 633 nm missed the measured one by 4 percentage points in the median, but by 19 to 28 in copper, TiN and AuAl₂, and in an earlier test by 38 in VN."}, "notes": ["The spectrum is that of independent particles, without local fields or spin–orbit coupling. The free electrons' damping isn't calculated, but taken as 0.1 eV. The transitions between bands are smeared by 0.1 eV, and their lifetimes, which would smooth peaks and dips, are left out.", "A reflectance is a flat surface's at normal incidence, and the colour is that of its mirror reflection in daylight. They and ε are means over polarisations. The film is free-standing and has that mean ε, and the sunlight is AM1.5G. The sphere is far smaller than the wavelength, and a value for a range is a mean over photon energy. The dip is the lowest clear local minimum from 390 to 750 nm, and its place is only rough.", "These are the figures of the magnetic order that is given, and can change much with that order. The plasma energy and colour can be far off if the moments are false. r²SCAN misplaces the f levels of Eu, so the transitions from or to them are unreliable.", "The lowest plasmon is taken as the first energy at which ε₁ rises through zero with an ε₂ under 2, or under 5 if that zero is sharp. The strongest peak of energy loss can lie far higher. Over 8 eV ε₁ often grazes zero, so the plasmon can be many eV wide, and another zero could have counted. Its energy hasn't been tested against measurement.", "The remaining notes are on the crystal's structure and ground state.", "r²SCAN puts Eu's filled 4f levels too high, which narrows the gap of a compound of divalent Eu or closes it, and its volume can be 5% too small.", "r²SCAN can choose the wrong magnetic order in a metal."], "caution": "The crystal's structure or ground state is in some doubt; see the notes after the results.", "values": {"unscreened_plasma_energy_of_free_electrons_eV": 1.99, "least_unscreened_plasma_energy_over_polarisations_eV": 1.47, "polarisation_of_plasmon_and_onset": "along a", "lowest_plasmon_eV": 13.25, "interband_onset_eV": null, "reflectance_percent": {"450 nm": 45, "550 nm": 47, "633 nm": 44, "650 nm": 43}, "permittivity_at_633_nm": {"ε1": 9.9, "ε2": 17}, "dip_in_reflectance": {"wavelength_nm": 700, "reflectance_percent": 41}, "interband_ε2": {"0.5 eV": 36, "0.75 eV": 26, "1 eV": 25, "1.25 eV": 19, "1.5 eV": 15, "2 eV": 18, "3 eV": 11, "5 eV": 7.7}, "colour_CIELAB": {"L*": 74, "a*": -3, "b*": 1, "C*": 3}, "sunlight_absorbed_by_an_opaque_piece_percent": 53, "daylight_through_a_10_nm_film_percent": 24, "width_of_hyperbolic_range_eV": 0.0, "absorption_of_a_small_sphere_in_water_um2_per_um3": {"400 to 700 nm": 14, "700 to 1350 nm": 6.6}, "mean_interband_ε2_from_800_to_2500_nm": 23}, "structure": {"cell": {"a": 8.589, "b": 8.865, "c": 14.85}, "sites": [["Eu", "8f", 0.25, 0.25, 0.25], ["Eu", "8h", 0, 0.2466, 0], ["Au", "8i", 0, 0, 0.3335], ["Ge", "8i", 0, 0, 0.1648], ["Ge", "16n", 0.2483, 0, 0.0824]], "relaxed_in": "r²SCAN", "starting_structure": "a measured one from the Crystallography Open Database"}, "ground_state": {"method": "r²SCAN", "program": "dft", "energy_above_hull_meV_per_atom": 0, "magnetic_order": "ferromagnetic", "kind_of_order_is_decided_in_this_method": false}, "notes_on_the_results": {"notes": ["The free electrons' plasma energy is 1.99 eV (2.3 along a, 1.5 along b and 2.1 along c). The plasmon is given for light polarised along a, where the crystal conducts best. That polarisation's ε₁ first rises through zero at 0.47 eV, but with an ε₂ of 39 that is too damped to count as a plasmon. The lowest zero that is sharp, or has little loss, is the plasmon at 13.25 eV.", "Up to 8 eV, the mean ε₂ of the transitions between bands has a local peak of 19 at 2.2 eV. For light polarised along a, the ε₂ of the transitions between bands is already over 1 at 0.3 eV, the lowest energy that is looked at, so no onset is given. A clear window, in which it stays under 1 just above the plasmon, is looked for only where the plasmon lies under 5 eV.", "At 633 nm, by axis, ε is 11 + 22i along a, 4.9 + 7.3i along b and 14 + 22i along c. Depending on the polarisation, it reflects 51% along a, 30% along b and 50% along c, a contrast of 20 points by the unrounded values.", "The absorption of a small sphere of it in water has no strong, clear peak between 0.5 and 5 eV, but rises to 61 μm² per μm³ by 5 eV. The sphere's plasmon needs ε₁ near −3.5 and a small ε₂.", "From 3.64 eV to 6.79 eV, ε₁ is negative for one polarisation and positive for another, and that is the widest of several such stretches. But to count as hyperbolic it has to be larger in size than ε₂ in both, and no such range is 0.05 eV wide. Within that stretch it comes nearest at 4.56 eV, where ε is −3.2 + 8.5i along a, 3.2 + 7.3i along b and −3.6 + 8.5i along c.", "The remaining notes are on the crystal's structure and ground state.", "The magnetic order is undecided, since the lowest states are too close to rank with confidence.", "Spin–orbit coupling takes the ground state's density of states at the Fermi level from 0.43 to 0.91 per eV per atom. So large a change may come from a sharp peak, and is then unreliable."]}, "run_times": {"this_property": ["r²SCAN single point with independent-particle optics (12 atoms, 360 k-points, 127 empty bands, spin-polarised): 79 min on 16 vCPUs (AMD EPYC)."]}}